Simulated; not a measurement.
{"formula": "PbCd(SeO3)2", "space_group": "R-3", "property": "relaxed structure and formation energy", "method": {"name": "r²SCAN", "program": "dft", "known_error": "On oxides and halides in our tests, it missed measured formation enthalpies by 0.07 eV per atom and volumes by 1% on average. Its competing phases and elements may have used any of our builds. Put on one zero, their energies agreed within 0.13 meV per atom in nine of ten, but about one magnetic run in fifty ended in another state."}, "notes": ["A learned potential took the relaxation's first steps, and DFT finished it. No distortion of lower symmetry was looked for, except any that an order of spins or orbitals brings, so the crystal may be unstable against one.", "The values with spin–orbit coupling rest on a further run, with no atom moved. All the others leave it out. In our tests on four compounds of Pb, formation energies lay 0.12 eV per atom below measured enthalpies on average without the coupling, and 0.03 below with it.", "The hull is built from a list of measured and predicted phases of these elements, in the same method. Most of those were relaxed by a learned potential and then loosely by DFT, which in a few left the potential's cell as it was.", "Without spin–orbit coupling, which lowers free atoms of Tl, Pb, Bi and Po, the cohesive energy is too high.", "The formation energy is relative to fcc Pb, hcp Cd, trigonal Se and O₂ molecules.", "Our list of phases has no other structure of this formula, so none was compared.", "The gap in r²SCAN is typically 20 to 30% too narrow, by our tests.", "With spin–orbit coupling a gap in r²SCAN is usually too narrow, so it needn't be nearer the real one than the gap without."], "values": {"formation_energy_eV_per_atom": -1.057, "energy_above_hull_meV_per_atom": 61, "cohesive_energy_eV_per_atom": 3.66, "band_gap_eV": 3.55, "gap_is_direct": false, "least_direct_gap_eV": 3.6, "density_g_per_cm3": 6.17, "volume_Å3_per_atom": 15.44, "magnetic_order": "none", "formation_energy_with_spin_orbit_eV_per_atom": -1.018, "band_gap_with_spin_orbit_eV": 3.09, "least_direct_gap_with_spin_orbit_eV": 3.13, "dimensions_of_bonding": 3, "is_polar": false, "nearest_neighbours_Å": {"Se–O": 1.71, "Cd–O": 2.34, "Pb–O": 2.65}, "neighbours": {"Pb": "6 O at 2.65 Å [PbO₆ octahedron]", "Cd": "6 O at 2.34 Å [CdO₆ octahedron, angles 87 to 93°]", "Se": "3 O at 1.71 Å [SeO₃ trigonal pyramid]", "O": "1 Se at 1.71 Å, 1 Cd at 2.34 Å (Se–O–Cd 107°) and 1 Pb at 2.65 Å"}, "lowest_mixture_of_other_formulas": [{"formula": "CdSeO3", "space_group": "Pnma", "share_of_atoms": 0.5, "formation_energy_eV_per_atom": -1.119, "structure_is_from": "the Materials Project"}, {"formula": "PbSeO3", "space_group": "P2_1/m", "share_of_atoms": 0.5, "formation_energy_eV_per_atom": -1.117, "structure_is_from": "the Materials Project"}], "energy_above_that_mixture_meV_per_atom": 61}, "structure": {"cell": {"a": 5.537, "c": 17.45}, "sites": [["Pb", "3a", 0, 0, 0], ["Cd", "3b", 0, 0, 0.5], ["Se", "6c", 0, 0, 0.2073], ["O", "18f", 0.0331, 0.4125, 0.9152]], "relaxed_in": "r²SCAN", "before_relaxation": {"source": "a calculated one from the Alexandria database", "space_group": "R-3", "cell": {"a": 5.605, "c": 17.863}, "sites": [["Pb", "3a", 0, 0, 0], ["Cd", "3b", 0, 0, 0.5], ["Se", "6c", 0, 0, 0.2066], ["O", "18f", 0.0344, 0.4051, 0.9143]]}}, "notes_on_the_results": {"notes": ["Through its 6 O, Pb shares corners with 6 Cd and 6 Se. Through its 6 O, Cd shares corners with 6 Pb and 6 Se. Through its 3 O, Se shares corners with 3 Pb and 3 Cd.", "No moments survive from a start with parallel spins.", "The band gap is indirect, from a point near k = (0.08, 0.08, 1.5) to Γ. The least direct gap lies at Γ. Here k is in the reciprocal axes of the conventional cell."]}, "run_times": {"relaxation_and_ground_state": ["The learned potential PET-MAD, first guess at the structure, which DFT may not use (10 atoms): 13 s on 4 vCPUs (Intel Xeon).", "r²SCAN single point, 2 runs (10 atoms): 5 s (50 k-points) and 9 s (4×4×4 k-mesh, spin-polarised) on 4 vCPUs (Intel Xeon).", "r²SCAN relaxation (10 atoms, 4×4×4 k-mesh, 7 steps): 12 s on 4 vCPUs (Intel Xeon).", "r²SCAN relaxation (10 atoms, 245 k-points, 2 steps): 6 s on 16 vCPUs (Intel Xeon).", "r²SCAN single point with band energies, 2 runs (10 atoms, 4×4×4 k-mesh): 6 s (bands at 15 k-points) and 12 s (bands at 89 k-points) on 4 vCPUs (AMD EPYC).", "r²SCAN+SOC single point with band energies (10 atoms, 50 k-points, bands at 9 k-points): 12 s on 4 vCPUs (Intel Xeon).", "r²SCAN+SOC single point with band energies (10 atoms, 50 k-points, with a search for the band edges over many further k-points): 6 s on 16 vCPUs (Intel Xeon).", "Together these used 7.8 vCPU-minutes."]}}